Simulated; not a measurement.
{"fragment": "AlH2(dmap)", "formula": "AlC5H14NO", "abbreviations": {"dmap": "1-dimethylamino-2-propoxide, C5H12NO"}, "face": "Ni(111)", "about": "Part of a network of reactions for the thermal atomic layer deposition of Ni on itself. The slab was cut from the crystal at rev-vdW-DF2's lattice (a = 3.497 Å), and is 6.1 Å thick, with its lowest 50% of atoms held. It's a magnet in rev-vdW-DF2, with up to 0.7 μB on an atom, and the learned potentials that proposed its structures take no spin. In rev-vdW-DF2's tests of this slab with Cl, CO and an adatom, a finer k-mesh than the energies' moved an energy of adsorption by up to 0.01 eV (0.8%), a wider cell (where the site was the same) by 0.007 eV (0.4%), and more held layers by 0.01 eV (0.6%), where the percentages are of those energies' mean size. r²SCAN+rVV10 makes the clean slab a stronger magnet than rev-vdW-DF2 does (0.81 μB an atom against 0.65), and can stand apart on it: counted from CH₄ and H₂, it puts a C atom 0.48 eV higher, against at most 0.13 on the pure metals without spin.", "method": "Plane-wave PAW DFT. rev-vdW-DF2 made the structures and vibrations, from starts that learned potentials proposed, and r²SCAN+rVV10, optB88-vdW and RPBE are single points on those structures. optB88-vdW is close kin to rev-vdW-DF2, so their agreement shows little, and RPBE has no dispersion, so it binds large fragments too weakly. A star marks what is adsorbed. Each fragment is alone in its cell on a clean face, where a film that grows is crowded and rough. Energies are electronic, with no zero-point energy unless they say so. The slab is Ni64, with its lowest 32 atoms held, in a cell of 0.85 nm² by 25 Å, with a dipole correction. Its k-mesh is 2×2 shifted for structures and 3×3 shifted for energies, which are extrapolated from a Gaussian smearing of 0.2 eV. Each energy had a search for lower electronic states. rev-vdW-DF2's also tested for a magnet, and the other methods have spin only where it found one. Free molecules and solids were relaxed in rev-vdW-DF2 too, in cells and meshes of their own, and each method has one cutoff for them and the slab. Atoms count as bonded within 1.22 times the sum of their covalent radii plus 0.1 Å, and hollows of different stacking aren't told apart. Wavenumbers are with the slab held still, so by the reduced mass the stretch of a bond to one of its atoms is too low, by up to about half where that atom is much the lighter.", "search": "The learned potential PET-MAD relaxed 112 starts, which were made by docking it at random sites. It then tried 96 changes to the lowest. Another learned potential relaxed 144 more starts. DFT relaxed 2 of the proposed structures. Its state came from none of those searches' starts, but from a second search or a saddle's descent.", "known_errors": ["Against 9 binding energies of H, O and small molecules on Ru, Rh and Ir, derived from measurements, the mean absolute error was 0.33 eV (29% of the mean size) in rev-vdW-DF2, 0.49 (43%) in r²SCAN+rVV10, 0.33 (29%) in optB88-vdW and 0.29 (25%) in RPBE. In rev-vdW-DF2, all of them were too strong. RPBE's error is mostly that of NH₃ and two alkanes, which it binds too weakly or not at all. In rev-vdW-DF2, 7 differences between them of over 0.2 eV (0.61 on average) were 25% off, and 100% had the right sign. So rev-vdW-DF2 missed our pass mark (0.2 eV and 25%, with differences under 50% off and 85% right in sign). Trends between faces are barely tested. No measured case had a halogen, a precursor or a large ligand, or was on Mo or a compound.", "In all 26 whole reactions that were checked against tabulated enthalpies (of metal halides, carbonyls and RuO₄), all four methods put the way from the gaseous precursor to the film too far uphill, by a mean 1.6 to 1.9 eV a molecule (47% to 57% of the mean size). Their spread doesn't show this error, and how it's shared among the steps is unknown.", "A random 75 early fragments were searched again, about three times as hard and from another seed. In rev-vdW-DF2 that found a state over 0.1 eV lower (3% of a mean formation energy) in 6 of them, by at most 0.8 eV. The larger ones among them had had about 50 to 65 starts on PET-MAD, where later ones have 112."], "first_starts_that_became_something_else_on_PET-MAD": {"Al(dmap)* + 2 H*": 75, "AlH(dmap)* + H*": 30}, "adsorption_energy_eV": {"reaction": "AlH2(dmap)(g) → AlH2(dmap)*", "rev-vdW-DF2": -2.38, "r²SCAN+rVV10": -2.74, "optB88-vdW": -2.37, "RPBE": -0.72, "range": "2.02 eV, 98% of their mean size (0.37 eV without RPBE)", "signs": "agree"}, "formation_energy_eV": {"reaction": "Al(solid) + 5 CH4(g) + H2O(g) + NH3(g) → AlH2(dmap)* + 5.5 H2(g)", "rev-vdW-DF2": 1.35, "r²SCAN+rVV10": 1.55, "optB88-vdW": 1.08, "RPBE": 4.37, "range": "3.29 eV, 158% of their mean size (0.47 eV without RPBE)", "signs": "agree"}, "desorption": {"about": "Whole, by detailed balance with an ideal gas, assuming that every collision sticks with no barrier, on 15 sites a nm². It may react sooner. The adsorbate's atoms vibrate harmonically on a rigid slab, with imaginary modes and those under 50 cm⁻¹ raised to that, which understates the entropy of what is loosely bound.", "°C": [200, 300, 400], "rev-vdW-DF2_zero_point_change_on_adsorbing_eV": -0.04, "free_energy_of_adsorption_at_10_Pa_eV": {"rev-vdW-DF2": [-1.03, -0.75, -0.48], "r²SCAN+rVV10": [-1.39, -1.11, -0.84], "optB88-vdW": [-1.02, -0.74, -0.47], "RPBE": [0.63, 0.91, 1.19]}, "log10_rate_constant_per_s": {"rev-vdW-DF2": [-7.2, -2.8, 0.2], "r²SCAN+rVV10": [-11.0, -6.0, -2.5], "optB88-vdW": [-7.0, -2.7, 0.3], "RPBE": [10.6, 11.8, 12.7], "range": [21.6, 17.8, 15.2], "range_without_RPBE": [4.0, 3.3, 2.8]}}, "in_rev-vdW-DF2": {"bonded": "Al to 3 Ni; N to 1 Ni; H to 1 Ni (×2)", "bonds_to_the_slab_Å": {"Al1–Ni(s)": [2.3, 2.33, 2.35], "N12–Ni(s)": [2.19], "H21–Ni(s)": [1.55], "H22–Ni(s)": [1.54]}, "own_bonds_Å": {"C2–C6": 1.53, "Al1–O8": 1.71, "C6–O8": 1.42, "C6–C9": 1.54, "C9–N12": 1.52, "N12–C13": 1.48, "N12–C17": 1.48, "Al1–H21": 1.88, "Al1–H22": 1.92}, "bader_charge_e": 0.61, "bader_charges_e": {"Al1": 2.17, "C2": 0.02, "C6": 0.56, "O8": -1.36, "C9": 0.25, "N12": -0.9, "C13": 0.29, "C17": 0.29}, "work_function_eV": {"clean": 5.33, "with_it": 3.98}, "d_band_centre_of_the_bonded_atoms_when_clean_eV": -1.46, "moment_of_the_cell_μB": {"clean": 41.45, "with_it": 40.28}, "largest_move_of_a_slab_atom_Å": 0.3, "wavenumbers_cm-1": "55 67 74 92 122 168 179 190 217 228 240 258 264 295 313 333 341 353 436 443 473 533 579 679 758 780 861 883 945 968 994 1067 1070 1083 1116 1145 1156 1201 1259 1290 1332 1343 1358 1376 1395 1406 1412 1424 1429 1436 1444 1446 1598 1634 2819 2870 2886 2900 2933 2956 2964 2969 2991 3001 3024 3048", "structure_Å": "Al1 0.00 0.00 1.80; C2 -1.64 1.72 4.51; H3 -1.71 0.83 5.14; H4 -2.35 1.61 3.67; H5 -1.94 2.60 5.10; C6 -0.21 1.87 3.98; H7 0.46 2.04 4.84; O8 0.20 0.66 3.37; C9 -0.17 3.08 3.04; H10 -0.84 2.87 2.19; H11 -0.63 3.93 3.59; N12 1.15 3.56 2.48; C13 2.32 2.82 3.01; H14 2.25 1.76 2.75; H15 2.40 2.93 4.11; H16 3.23 3.24 2.55; C17 1.33 4.98 2.89; H18 0.50 5.59 2.51; H19 1.36 5.06 4.00; H20 2.27 5.37 2.48; H21 -1.56 -1.03 1.61; H22 1.46 -1.22 1.52; Ni(s) -1.36 -0.80 0.09; Ni(s) 1.23 -0.83 0.05; Ni(s) -0.08 1.41 -0.07; Ni(s) 1.16 3.50 0.30"}, "doubts": ["Some of these results are doubtful; see the notes after them."], "notes_on_the_results": {"doubts": ["In DFT 1 of its 2 starts didn't stay whole, and the lowest of those became Al(dmap)* + 2 H*, so this minimum may be a high and short-lived one, whose energy is no guide to how strongly the face binds it."]}, "run_times": ["a search for a fragment's poses with the learned potential PET-MAD (86 atoms): 2,090 s on 16 vCPUs (Intel Xeon).", "relaxations with a learned potential, and not DFT (86 atoms): 38 s on one shared H100.", "rev-vdW-DF2 relaxation of a slab, 3 runs (64 to 86 atoms): 78 to 835 s each on 16 vCPUs (AMD EPYC).", "rev-vdW-DF2 single point on a slab, with a search for lower electronic states, 3 runs (64 to 86 atoms): 123 to 541 s each on 16 vCPUs (AMD EPYC, Intel Xeon).", "r²SCAN+rVV10 single point on a slab, with a search for lower electronic states, 2 runs (64 to 86 atoms): 743 to 859 s each on 16 vCPUs (AMD EPYC).", "optB88-vdW single point on a slab, with a search for lower electronic states, 2 runs (64 to 86 atoms): 277 to 463 s each on 16 vCPUs (AMD EPYC, Intel Xeon).", "RPBE single point on a slab, with a search for lower electronic states, 2 runs (64 to 86 atoms): 187 to 437 s each on 16 vCPUs (Intel Xeon).", "rev-vdW-DF2 force constants of an adsorbate by finite differences in the DFT code, 4 runs (86 atoms): 674 to 1,260 s each on 16 vCPUs (AMD EPYC, Intel Xeon)."]}